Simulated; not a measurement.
{"formula": "YPSe3S", "space_group": "P-1", "property": "point defect", "of": {"defect": "interstitial H"}, "method": {"name": "DD-RSH-CAM supercell at one k-point, with the atoms held where r²SCAN+rVV10 left them after a search in PBEsol, and corrected for its size", "program": "VASP 6.6.1, with our DFT code for the band gap and the permittivities, and pydefect 0.10.1 for the correction"}, "notes": ["Charges from +1 to −1 were calculated, in a supercell of 48 atoms whose images lie 11.0 Å apart. There, at one mean-value k-point, away from Γ, VASP relaxed eleven defect structures with PBEsol, and then, with r²SCAN+rVV10, the best at each charge that the defect held. A relaxation stops, often at its first step in the second functional, once it is predicted to gain under 4 meV more in the first or 8 meV in the second, and that gain is counted. One that runs out of steps may have up to 50 meV left. The size correction (after Kumagai and Oba) uses a static permittivity of 5.5 to 10.8 by axis.", "Only its likeliest places were calculated, so a lower one may have been missed. Only the nearest neighbours are listed, so longer bonds may be left out.", "The remaining notes are on the crystal's structure and ground state.", "The gap in r²SCAN+rVV10 is typically 20 to 30% too narrow, by our tests."], "caution": "The crystal's structure or ground state is in some doubt; see the notes after the results.", "values": {"host_band_gap_eV": 2.59, "stable_charges": [1, -1], "transition_levels": [{"charges": "+1/-1", "above_valence_band_eV": 1.9, "below_conduction_band_eV": 0.69}]}, "structure": {"cell": {"a": 6.664, "b": 6.819, "c": 7.162, "alpha": 84.92, "beta": 88.39, "gamma": 80.21}, "sites": [["Y", "2i", 0.2122, 0.1963, 0.0662], ["P", "2i", 0.3076, 0.7704, 0.7986], ["Se", "2i", 0.0753, 0.0421, 0.7341], ["Se", "2i", 0.1225, 0.533, 0.7679], ["Se", "2i", 0.4276, 0.2614, 0.3846], ["S", "2i", 0.3949, 0.7772, 0.0727]], "relaxed_in": "r²SCAN+rVV10", "starting_structure": "a calculated one from the Open Quantum Materials Database"}, "ground_state": {"method": "r²SCAN+rVV10", "program": "our DFT code", "energy_above_hull_meV_per_atom": 15, "magnetic_order": "none"}, "notes_on_the_results": {"notes": ["VASP then ran DD-RSH-CAM on three of the defect's structures and on the perfect cell, with the atoms held. Those are the states that were stable in r²SCAN or might become so, and the hybrid hasn't tested any other charge. The valence-band top is the perfect cell's highest level, moved by r²SCAN's step from its k-point to the true top, and the gap of 2.6 eV is DD-RSH-CAM's by our DFT code. DD-RSH-CAM's share of exact exchange falls from 100% at short range to 18% at long range, which is the inverse of the crystal's electronic permittivity, and is half way between at 0.4 Å.", "As the Fermi level rises through the gap, the defect's charge goes from +1 to −1. (+1/−1) lies 1.90 eV above the valence-band top and 0.69 eV below the conduction-band bottom. It takes more than one electron at once (negative U), and there the charge 0 lies 0.18 eV higher.", "Counting from the valence-band top, the study from r²SCAN+rVV10's energies, in HSE06's gap of 2.1 eV, has (+1/−1) at 1.55 eV. That puts (+1/−1) 0.60 eV below HSE06's conduction-band bottom.", "At a charge of +1, it has 1 Se at 1.48 Å. At a charge of −1, it has 1 Se at 1.50 Å.", "The remaining notes are on the crystal's structure and ground state.", "Another structure of this formula, one from OQMD in space group P-1 too but with its atoms arranged differently, lies 13 meV per atom below the crystal."], "on_the_method": {"known_error": "This sort of defect wasn't checked systematically, but donors' levels deeper than 0.1 eV were 0.4 eV from measured ones on average, and anion vacancies' 0.2 eV."}}, "run_times": {"this_property": ["Our DFT code, r²SCAN DFPT permittivity and Born charges with their ground state (12 atoms, 48 k-points, further k-points of its own for the field's response): 37 s on 16 vCPUs (AMD EPYC).", "Our DFT code, RPA@r²SCAN dielectric matrix at one q-point with its ground state (12 atoms, 2 k-points, 1,332 empty bands, 150 eV screening cutoff): 29 s on 16 vCPUs (AMD EPYC).", "Our DFT code, DD-RSH-CAM single point (12 atoms, 36 k-points): 2.9 min on 16 vCPUs (AMD EPYC).", "Our DFT code, DD-RSH-CAM's screened stand-in single point with band energies (12 atoms, 36 k-points, bands at 5 k-points): 5.9 min on 16 vCPUs (Intel Xeon).", "Our DFT code, r²SCAN single point (12 atoms, 36 k-points): 11 s on 4 vCPUs (AMD EPYC).", "Our DFT code, r²SCAN single point (12 atoms, 140 k-points): 12 s on 16 vCPUs (AMD EPYC).", "Our DFT code, r²SCAN single point with band energies, 2 runs (12 atoms, 36 k-points): 9 s (bands at 66 k-points) and 17 s (bands at 126 k-points) on 16 vCPUs (AMD EPYC).", "Our DFT code, r²SCAN single point with band energies, 3 runs (12 atoms): from 16 s (60 k-points, bands at 4 k-points) to 18 s (36 k-points, bands at 15 k-points) on 4 vCPUs (AMD EPYC), summing to 51 s.", "Our DFT code, HSE06 single point with band energies (12 atoms, 36 k-points, bands at 5 k-points): 3.5 min on 16 vCPUs (AMD EPYC).", "Our DFT code, r²SCAN DFPT Γ-point phonons, permittivity and Born charges with their ground state (12 atoms, 48 k-points, further k-points of its own for the field's response): 71 s on 16 vCPUs (Intel Xeon).", "pydefect, finite-size charge corrections, 18 runs: 2 to 3 s each on 4 vCPUs, summing to 53 s.", "Its runs, timed or not, include those on the perfect crystal, and the semilocal search for the defect's structures."]}}